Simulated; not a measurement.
{"formula": "Ce3CoAlS7", "space_group": "P6_3", "property": "dielectric response", "method": {"name": "PBEsol+U (U = 4 eV on Ce and 3.32 eV on Co) perturbation theory, at 0 K, in its magnetic order", "program": "dft", "known_error": "In our tests of PBEsol on magnetic insulators, nearly all with a U, the electronic permittivity was typically 17% above the measured one (17 crystals, whose mean errors ran from 5 to 40%), and the static one typically 15% off, mostly too high, and at worst by about 43% (19, many measured at room temperature)."}, "notes": ["HSE06, or a U, can also open a gap in a crystal that is really a metal, and an insulator's response then doesn't apply to it.", "The indices and the reflectance, at normal incidence, hold well below the gap and above the vibrations, and the polarisability is by Clausius and Mossotti's relation. A single permittivity is a mean over directions, and the single index and the reflectance follow from the mean electronic permittivity. The principal indices are listed lowest first, and the birefringence is their spread.", "Tensors have x along a and y in the plane of a and b, and a Born tensor is that of the atom at its site's listed position, with a row for each direction of the field. An element's sites are numbered in the structure's order.", "The listed frequencies are harmonic, at Γ and transverse, with each degenerate set given once. Stability away from Γ wasn't calculated.", "The static permittivity is for a cell that keeps its shape, so it leaves out any part from a piezoelectric strain.", "The remaining notes are on the crystal's structure and ground state.", "r²SCAN leaves the 4f electron of trivalent Ce at the Fermi level, which can make an insulator a metal. A partly filled 4f shell has several states in r²SCAN, and a calculation can end in one that is up to 0.1 eV per atom above the lowest.", "Without a U, r²SCAN can turn an insulating sulfide or selenide with moments into a metal, as r²SCAN did GaV₄S₈ in our tests, though most such metals had no gap in HSE06 either.", "r²SCAN can give a metal moments that are too large, or that the real one lacks, and can choose the wrong order."], "caution": "Some of these results are doubtful; see the notes after them.", "structure": {"cell": {"a": 9.958, "c": 6.104}, "sites": [["Ce", "6c", 0.1437, 0.3712, 0], ["Co", "2a", 0, 0, 0.3126], ["Al", "2b", "1/3", "2/3", 0.4259], ["S", "2b", "1/3", "2/3", 0.7898], ["S", "6c", 0.0928, 0.2307, 0.5744], ["S", "6c", 0.0967, 0.5756, 0.2786]], "relaxed_in": "r²SCAN", "starting_structure": "a calculated one from the Open Quantum Materials Database"}, "values": {"static_permittivity": 17.9, "electronic_permittivity": 7.87, "ionic_permittivity": 10.0, "refractive_index": 2.81, "principal_refractive_indices": [2.788, 2.788, 2.84], "birefringence": 0.052, "reflectance_below_the_gap": 0.225, "electronic_polarisability_Å3_per_formula_unit": 43.0, "static_permittivity_tensor": [[16.8, 0, 0], [0, 16.8, 0], [0, 0, 20.2]], "electronic_permittivity_tensor": [[7.77, 0, 0], [0, 7.77, 0], [0, 0, 8.06]], "born_charges_e": [{"site": "Ce", "mean": 4.24, "tensor": [[3.64, -0.23, 0.19], [-0.12, 5.34, 0.55], [0.21, 0.08, 3.75]]}, {"site": "Co", "mean": 1.73, "tensor": [[1.21, -0.01, 0], [0.01, 1.21, 0], [0, 0, 2.77]]}, {"site": "Al", "mean": 2.58, "tensor": [[2.37, 0.04, 0], [-0.04, 2.37, 0], [0, 0, 3.01]]}, {"site": "S1", "mean": -2.42, "tensor": [[-2.31, 0.02, 0], [-0.02, -2.31, 0], [0, 0, -2.64]]}, {"site": "S2", "mean": -2.49, "tensor": [[-2.58, -0.06, 0.09], [-0.16, -2.06, -0.34], [0.01, -0.24, -2.83]]}, {"site": "S3", "mean": -2.38, "tensor": [[-2.61, 0.32, 0.25], [0.35, -2.56, -0.16], [0.36, -0.12, -1.96]]}], "infrared_active_frequencies_cm-1": [49, 74, 78, 100, 112, 139, 150, 161, 169, 171, 197, 203, 217, 230, 239, 252, 263, 265, 293, 343, 421, 466], "permittivity_that_each_adds": [0.15, 0.16, 0.05, 0.43, 0.23, 1.53, 2.23, 0.92, 0.59, 0.28, 0.02, 0.79, 0.96, 0.05, 0.01, 0.09, 0.89, 0.15, 0.08, 0.01, 0.29, 0.15], "other_optical_frequencies_cm-1": [71, 76, 81, 91, 103, 118, 136, 141, 171, 179, 182, 196, 198, 216, 228, 244, 251, 254, 264, 277, 287, 344, 434, 471], "highest_polar_longitudinal_frequency_cm-1": 482}, "ground_state": {"method": "r²SCAN", "program": "dft", "energy_above_hull_meV_per_atom": 0, "magnetic_order": "ferromagnetic", "kind_of_order_is_decided_in_this_method": false}, "notes_on_the_results": {"notes": ["In r²SCAN the gap is under 0.3 eV, so the crystal was relaxed again in PBEsol+U, with a U of 4 eV on Ce and 3.32 eV on Co. These results are for that crystal, and the structure that is given is the one from which it began. The new cell is 1.3% smaller, and its gap on the k-mesh is 0.72 eV.", "The k-mesh may be coarse for the vibrations. It wasn't refined further, since a small error in their forces would change the static permittivity by under 4%.", "The least direct gap is only 0.96 eV in PBEsol+U, whose gaps are usually too narrow, so the electronic permittivity and the figures that grow with it may be too large. In our tests r²SCAN's ε∞ was 7% above measurement in GaAs, but 29% in Cu₂O, whose band edge has d states.", "Of the 10.0 that the ions add to the mean permittivity, 2.23 comes from the vibration at 150 cm⁻¹ (kinetic energy 69% S, 20% Co and 10% Ce), 1.53 from that at 139 cm⁻¹ (51% S, 26% Ce and 22% Al) and 0.96 from that at 217 cm⁻¹ (80% S and 16% Co). The lowest vibration that adds 0.1 or more is at 49 cm⁻¹ (83% Ce and 15% S), and adds 0.15. The polar vibrations' mean frequency, weighted by what each adds and taken over inverse squares, is 147 cm⁻¹.", "The lowest optical vibration's kinetic energy is 83% Ce and 15% S, and the highest one's 62% Al and 38% S.", "The crystal has no gap in r²SCAN, and a separate run found one of 1.80 eV in HSE06.", "With so narrow a gap the electronic permittivity can be far off.", "The remaining notes are on the crystal's structure and ground state.", "The magnetic order is undecided, since the lowest states are too close to rank with confidence."]}, "run_times": {"this_property": ["r²SCAN+U single point, with its SCF unconverged (24 atoms, 36 k-points, spin-polarised): 34 min on 4 vCPUs (Intel Xeon).", "r²SCAN+U single point, 2 runs (24 atoms, spin-polarised): 4.8 min (200 k-points) and 5.5 min (36 k-points) on 16 vCPUs.", "r²SCAN+U single point, 10 runs (24 atoms, spin-polarised): from 42 s (12 k-points, light settings) to 12 min (36 k-points) on 4 vCPUs, summing to 56 min.", "r²SCAN+U search for the lowest filling of the orbitals, 2 runs (24 atoms, 12 k-points, spin-polarised, light settings): 97 s to 17 min each on 4 vCPUs (AMD EPYC).", "r²SCAN+U relaxation (24 atoms, 96 k-points, spin-polarised, 8 steps): 11 min on 16 vCPUs (Intel Xeon).", "PBEsol+U single point, with its SCF unconverged (24 atoms, 36 k-points, spin-polarised): 12 min on 4 vCPUs (AMD EPYC).", "PBEsol+U single point, 2 runs (24 atoms, spin-polarised): 2.2 min (96 k-points) and 6.7 min (36 k-points) on 16 vCPUs.", "PBEsol+U single point, 3 runs (24 atoms, spin-polarised): from 45 s (12 k-points, light settings) to 3.4 min (36 k-points) on 4 vCPUs (Intel Xeon), summing to 4.9 min.", "PBEsol+U search for the lowest filling of the orbitals, 2 runs (24 atoms, 12 k-points, spin-polarised, light settings): 72 s to 22 min each on 4 vCPUs.", "PBEsol+U relaxation (24 atoms, 45 k-points, spin-polarised, 8 steps): 8.5 min on 16 vCPUs (Intel Xeon).", "PBEsol+U single point with band energies, 2 runs (24 atoms, 96 k-points, spin-polarised): 58 s (bands at 15 k-points) and 2.6 min (bands at 55 k-points) on 16 vCPUs.", "PBEsol+U DFPT Γ-point phonons, permittivity and Born charges with their ground state (24 atoms, 80 k-points, 288-point k-mesh for the field's response in a reduced basis, spin-polarised): 1.7 h on 32 vCPUs (Intel Xeon).", "Together these used 74 vCPU-hours."]}}